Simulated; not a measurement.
{"step": "CH3C(O)CHC(CH2)O* → CH2C(O)CHC(CH2)O* + H*", "face": "Pt(111)", "about": "Part of a network of reactions for the thermal atomic layer deposition of Pt on itself. The slab was cut from the crystal at rev-vdW-DF2's lattice (a = 3.954 Å), and is 6.8 Å thick, with its lowest 50% of atoms held. In rev-vdW-DF2's tests of this slab with Cl, CO and an adatom, a finer k-mesh than the energies' moved an energy of adsorption by up to 0.02 eV (1.5%), a wider cell (where the site was the same) by 0.03 eV (1.7%), and more held layers by 0.04 eV (2.7%), where the percentages are of those energies' mean size.", "method": "Plane-wave PAW DFT in our DFT code. rev-vdW-DF2 made the structures and vibrations, from starts that learned potentials proposed, and r²SCAN+rVV10, optB88-vdW and RPBE are single points on those structures. optB88-vdW is close kin to rev-vdW-DF2, so their agreement shows little, and RPBE has no dispersion, so it binds large fragments too weakly. A star marks what is adsorbed. Each fragment is alone in its cell on a clean face, where a film that grows is crowded and rough. Energies are electronic, with no zero-point energy unless they say so. The slab is Pt76, with its lowest 38 atoms held, in a cell of 1.29 nm² by 25 Å, with a dipole correction. Its k-mesh is 2×2 shifted for structures and 3×3 shifted for energies, which are extrapolated from a Gaussian smearing of 0.2 eV. Each energy had a search for lower electronic states. rev-vdW-DF2's also tested for a magnet, and the other methods have spin only where it found one. Wavenumbers are with the slab held still, so by the reduced mass the stretch of a bond to one of its atoms is too low, by up to about half where that atom is much the lighter. Reactants and products are each at their lowest found, and apart, from runs that aren't among those timed here. Atoms count as bonded within 1.22 times the sum of their covalent radii plus 0.1 Å, and hollows of different stacking aren't told apart.", "search": "The learned potential PET-MAD began 18 scans and 40 guesses with the bonds half made, and refined the lowest, which it also tried at 24 other places. Another learned potential climbed from 32 copies of the lowest tops. DFT tried 1 of the lowest paths, and a lower one may exist. Moves between sites and conformers are taken to be faster than the step. One calculator jumped between all these structures, which is the likely cause of any warning on its trajectory's energy.", "known_errors": ["Against 15 barriers of small molecules on Ru, Rh, Ir and NiAl, derived from measurements (three are those of functionals that match molecular beams, one of them RPBE), the mean absolute error was 0.41 eV (46% of the mean size) in rev-vdW-DF2, 0.50 (55%) in r²SCAN+rVV10, 0.35 (39%) in optB88-vdW and 0.16 (18%) in RPBE. On average rev-vdW-DF2 put the 7 from the gas 0.56 eV (77%) too low, the 5 splittings on the surface 0.29 eV (31%) too low and the 3 recombinations 0.28 eV (22%) too high. In rev-vdW-DF2, 29 differences between them of over 0.2 eV (0.87 on average) were 58% off, and 86% had the right sign. So rev-vdW-DF2 missed our pass mark (0.2 eV and 25%, with differences under 50% off and 85% right in sign). RPBE met it. Trends between faces are barely tested. No measured case had a halogen, a precursor or a large ligand, or was on Mo or a silicide.", "A random 162 steps were searched again on PET-MAD alone, about three times as hard and from another seed. In rev-vdW-DF2 its top was over 0.1 eV lower (about 14% of a typical barrier) in 24, and that much higher in 11. Only 10 of the lower ones were converged saddles that lead to the products, and those were at most 0.5 eV lower.", "As a test of the program alone, VASP made r²SCAN+rVV10 single points on the same structures for 1099 steps of smaller fragments without spin. Its barriers differed from our DFT code's by a mean 0.004 eV (0.6% of their mean size), and by at most 0.03."], "outcome": "The top is a saddle that was converged on DFT's forces, with a negative curvature along its mode. DFT relaxations from its two sides gave the structures before and after it. Those could stop at 0.05 eV/Å, so either may be a shelf and no true minimum.", "top_above_the_reactants_eV": {"rev-vdW-DF2": 0.82, "r²SCAN+rVV10": 0.74, "optB88-vdW": 0.94, "RPBE": 1.2, "range": "0.46 eV, 50% of their mean size (0.20 eV without RPBE)"}, "reaction_energy_eV": {"rev-vdW-DF2": -0.08, "r²SCAN+rVV10": -0.27, "optB88-vdW": 0.04, "RPBE": 0.34, "range": "0.61 eV, 334% of their mean size (0.31 eV without RPBE)", "signs": "differ"}, "rates": {"about": "By transition-state theory, at kT/h over the highest in free energy of the top and the two sides, with no tunnelling, diffusion or count of equivalent paths. Where two fragments meet, a constant is per site, and is to be multiplied by both coverages. The adsorbate's atoms vibrate harmonically on a rigid slab, with imaginary modes and those under 50 cm⁻¹ raised to that, which understates the entropy of what is loosely bound.", "°C": [200, 300, 400], "forward": {"rev-vdW-DF2_zero_point_change_to_the_top_eV": -0.16, "rev-vdW-DF2_prefactor_over_the_top_at_300_°C_per_s": "1.1e+12", "log10_rate_constant_per_s": {"rev-vdW-DF2": [5.0, 6.2, 7.1], "r²SCAN+rVV10": [5.9, 7.0, 7.8], "optB88-vdW": [3.7, 5.2, 6.2], "RPBE": [0.9, 2.9, 4.3], "range": [5.0, 4.1, 3.5], "range_without_RPBE": [2.2, 1.8, 1.6]}}, "backward": {"rev-vdW-DF2_zero_point_change_to_the_top_eV": -0.01, "rev-vdW-DF2_prefactor_over_the_top_at_300_°C_per_s": "1.3e+13", "log10_rate_constant_per_s": {"rev-vdW-DF2": [3.6, 5.4, 6.5], "r²SCAN+rVV10": [2.5, 4.4, 5.8], "optB88-vdW": [3.6, 5.3, 6.5], "RPBE": [4.0, 5.7, 6.8], "range": [1.5, 1.3, 1.0], "range_without_RPBE": [1.1, 1.0, 0.7]}}}, "in_rev-vdW-DF2": {"apart": {"CH3C(O)CHC(CH2)O*": "C to 1 Pt (×2); O to 1 Pt (×2)", "CH2C(O)CHC(CH2)O*": "C to 1 Pt (×3); O to 1 Pt (×2)", "H*": "H to 3 Pt"}, "along_the_path": {"before": {"eV_against_the_top_on_the_structures_mesh": -0.66, "parting_C9–H11_Å": 1.1, "bonded": "C to 1 Pt (×2); O to 1 Pt (×2)"}, "top": {"eV_against_the_top_on_the_structures_mesh": 0.0, "parting_C9–H11_Å": 1.45, "bonded": "C to 1 Pt (×4); O to 1 Pt (×2); H to 1 Pt"}, "after": {"eV_against_the_top_on_the_structures_mesh": -0.77, "parting_C9–H11_Å": 3.02, "bonded": "C to 1 Pt (×3); O to 1 Pt (×2); H to 2 Pt"}}, "at_the_top": {"bonds_to_the_slab_Å": {"C1–Pt(s)": [2.12], "O5–Pt(s)": [2.16], "C6–Pt(s)": [2.13], "C8–Pt(s)": [2.51], "C9–Pt(s)": [2.33], "H11–Pt(s)": [1.69], "O13–Pt(s)": [2.16]}, "own_bonds_Å": {"C1–C4": 1.47, "C4–O5": 1.29, "C4–C6": 1.47, "C6–C8": 1.49, "C8–C9": 1.47, "C8–O13": 1.29}, "bader_charge_e": -0.36, "bader_charges_e": {"C1": -0.07, "C4": 0.76, "O5": -1.06, "C6": -0.08, "C8": 0.75, "C9": -0.1, "O13": -1.03}, "work_function_eV": {"clean": 5.95, "with_it": 5.18}, "d_band_centre_of_the_bonded_atoms_when_clean_eV": -2.18, "largest_move_of_a_slab_atom_Å": 0.14, "wavenumbers_cm-1": "841i 87 108 124 224 236 263 284 337 349 377 402 438 493 588 625 673 766 808 884 894 927 994 1001 1066 1073 1137 1229 1290 1343 1361 1383 1412 1650 2986 3000 3022 3068 3109", "structure_Å": "C1 0.00 0.00 2.22; H2 1.03 -0.02 2.59; H3 -0.61 0.79 2.66; C4 -0.69 -1.30 2.18; O5 -1.98 -1.33 2.14; C6 0.10 -2.54 2.10; H7 1.11 -2.51 2.53; C8 -0.49 -3.91 2.19; C9 -1.91 -4.19 2.45; H10 -2.03 -5.17 2.93; H11 -2.85 -4.60 1.43; H12 -2.50 -3.36 2.86; O13 0.33 -4.91 2.15; Pt(s) 0.06 0.41 0.14; Pt(s) -2.31 -1.24 0.00; Pt(s) 0.42 -2.38 -0.01; Pt(s) -1.90 -4.11 0.11; Pt(s) 0.76 -5.23 0.05"}}, "run_times": ["a search for a fragment's poses with the learned potential PET-MAD (89 atoms): 851 s on 16 vCPUs (AMD EPYC).", "a search for a step's saddles with the learned potential PET-MAD (89 atoms): 914 s on 16 vCPUs (Intel Xeon).", "rev-vdW-DF2 search for a saddle and its ends in our DFT code, with the learned potential PET-MAD choosing the steps (89 atoms): 1,228 s on 16 vCPUs (Intel Xeon).", "rev-vdW-DF2 relaxation of a slab in our DFT code (76 atoms): 85 s on 16 vCPUs (Intel Xeon).", "rev-vdW-DF2 single point on a slab in our DFT code, with a search for lower electronic states, 3 runs (76 to 89 atoms): 26 to 1,120 s each on 16 vCPUs (AMD EPYC, Intel Xeon).", "r²SCAN+rVV10 single point on a slab in our DFT code, with a search for lower electronic states, 2 runs (76 to 89 atoms): 201 to 289 s each on 16 vCPUs (AMD EPYC).", "optB88-vdW single point on a slab in our DFT code, with a search for lower electronic states, 2 runs (76 to 89 atoms): 106 to 176 s each on 16 vCPUs (AMD EPYC, Intel Xeon).", "RPBE single point on a slab in our DFT code, with a search for lower electronic states, 2 runs (76 to 89 atoms): 73 to 88 s each on 16 vCPUs (AMD EPYC, Intel Xeon).", "searches for saddles and their ends with a learned potential, and not DFT (89 atoms): 21 s on one shared H100.", "rev-vdW-DF2 force constants of an adsorbate by finite differences in our DFT code, 3 runs (89 atoms): 530 to 954 s each on 16 vCPUs (AMD EPYC, Intel Xeon)."]}